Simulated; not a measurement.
{"formula": "Fe3Ni4", "space_group": "I4/mmm", "property": "magnetic moments under pressure", "method": {"name": "r²SCAN, from cells of slightly less and more volume with the shape and atoms relaxed, at 0 K", "program": "dft", "known_error": "In our tests of r²SCAN on three strongly magnetic metals, the net moment's fall with pressure was within 12% of the measured one in two of them, but three times too small in YFe₂, and in 29 crystals whose d ln m/d ln V was 1 or more, another meta-GGA found no magnetic order in half, and typically differed by a factor of two in the rest."}, "notes": ["The remaining notes are on the crystal's structure and ground state.", "r²SCAN puts the magnetic metals Cr, Fe and Co too low in energy beside many of their compounds, so one that has been made can seem unstable, most of all where that element is among its competing phases.", "r²SCAN can give a metal moments that are too large, or that the real one lacks, and can choose the wrong order."], "caution": "Some of these results are doubtful; see the notes after them.", "values": {"log_moment_slope_with_log_volume": 0.6, "hydrostatic_bulk_modulus_GPa": 193}, "structure": {"cell": {"a": 2.864, "c": 19.102}, "sites": [["Fe", "2a", 0, 0, 0], ["Fe", "4e", 0, 0, 0.2892], ["Ni", "4e", 0, 0, 0.1429], ["Ni", "4e", 0, 0, 0.4316]], "relaxed_in": "r²SCAN", "starting_structure": "a calculated one from the Alexandria database"}, "ground_state": {"method": "r²SCAN", "program": "dft", "energy_above_hull_meV_per_atom": 84, "magnetic_order": "ferromagnetic"}, "notes_on_the_results": {"notes": ["With 2% less and more volume (steps of 0.02 in ln V), and the shape and atoms relaxed, in the same magnetic order, the pressure changes by +4.06 and −3.64 GPa, which is a bulk modulus of 193 GPa. Each 1% of volume changes a by 0.23% and c by 0.54%.", "The integral of the spin density's size, which is 1.85 μB per atom, changes by −1.16% when squeezed and by +1.23% when stretched, so d ln m/d ln V is 0.60. The net moment changes by −0.117 and +0.128 μB per formula unit.", "In this method a strain lowers the structure's energy, so it is mechanically unstable, and these results are for it with its symmetry kept.", "The remaining notes are on the crystal's structure and ground state.", "Another structure of this formula, one from Alexandria in space group Immm, lies 62 meV per atom below the crystal."]}, "run_times": {"this_property": ["r²SCAN relaxation in a fixed cell, 7 runs (7 atoms, 1,152 k-points, spin-polarised): from 14 s (2 steps) to 20 s (4 steps) on 16 vCPUs (AMD EPYC), summing to 2.0 min."]}}